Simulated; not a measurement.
{"formula": "Cs2Cu2ThTe4", "space_group": "C2/m", "property": "relaxed structure and formation energy", "method": {"name": "r²SCAN+rVV10", "program": "our DFT code"}, "notes": ["A learned potential took the relaxation's first steps, and DFT finished it. No distortion of lower symmetry was looked for, except any that an order of spins or orbitals brings, so the crystal may be unstable against one.", "The values with spin–orbit coupling rest on a further run, with no atom moved. All the others leave it out. In our tests on ThN and ThTe, the coupling raised the formation energy by 0.01 eV per atom in our DFT code, but by 0.06 and 0.03 in VASP.", "The hull is built from a list of measured and predicted phases of these elements, in the same method. Most of those were relaxed by a learned potential and then loosely by DFT, which in a few left the potential's cell as it was.", "In our tests the cohesive energies of 22 transition metals missed by 0.4 eV per atom on average, and a compound carries its elements' errors in proportion.", "In our tests the cohesive energies of Th to Cm missed by up to 1 eV per atom.", "A label such as Te1 counts that element's sites, in the structure's order.", "The formation energy is relative to bcc Cs, fcc Cu, fcc Th and trigonal Te.", "Our list of phases has no other structure of this formula, so none was compared.", "Thorium has no stable isotope, so this crystal is radioactive.", "r²SCAN+rVV10 puts Cu's and Ag's filled d levels too high, so such a compound's gap is typically 0.6 to 1.1 eV too narrow, and can close."], "caution": "Some of these results are doubtful; see the notes after them.", "values": {"formation_energy_eV_per_atom": -1.036, "energy_above_hull_meV_per_atom": 0, "cohesive_energy_eV_per_atom": 3.95, "band_gap_eV": 0.65, "gap_is_direct": true, "least_direct_gap_eV": 0.65, "density_g_per_cm3": 6.22, "volume_Å3_per_atom": 33.7, "magnetic_order": "none", "formation_energy_with_spin_orbit_eV_per_atom": -1.03, "band_gap_with_spin_orbit_eV": 0.58, "least_direct_gap_with_spin_orbit_eV": 0.58, "dimensions_of_bonding": 3, "is_polar": false, "nearest_neighbours_Å": {"Cu–Te": 2.62, "Th–Te": 3.1, "Cs–Te": 3.72}, "neighbours": {"Cs": "7 Te at 3.72 to 3.99 Å", "Cu": "4 Te (1 at 2.62, 2 at 2.65 and 1 at 2.74 Å), 2 Cu at 3.34 Å and 2 Th at 3.59 Å [CuTe₄ tetrahedron, angles 103 to 114°]", "Th": "6 Te (2 at 3.10 and 4 at 3.14 Å) and 4 Cu at 3.59 Å [ThTe₆ octahedron]", "Te1": "3 Cu (2 at 2.65 and 1 at 2.74 Å), 1 Th at 3.10 Å and 3 Cs (2 at 3.72 and 1 at 3.99 Å)", "Te2": "1 Cu at 2.62 Å, 2 Th at 3.14 Å and 4 Cs (2 at 3.76 and 2 at 3.92 Å)"}, "lowest_mixture_of_other_formulas": [{"formula": "CsCuThTe3", "space_group": "Cmcm", "share_of_atoms": 0.667, "formation_energy_eV_per_atom": -1.186, "structure_is_by_analogy": true}, {"formula": "CsCuTe", "space_group": "C2/m", "share_of_atoms": 0.333, "formation_energy_eV_per_atom": -0.738, "structure_is_from": "OQMD"}], "energy_above_that_mixture_meV_per_atom": 0}, "structure": {"cell": {"a": 16.203, "b": 4.451, "c": 8.845, "beta": 108.01}, "sites": [["Cs", "4i", 0.1412, 0, 0.5616], ["Cu", "4i", 0.3292, 0, 0.0162], ["Th", "2a", 0, 0, 0], ["Te", "4i", 0.2, 0, 0.1557], ["Te", "4i", 0.4802, 0, 0.237]], "relaxed_in": "r²SCAN+rVV10", "before_relaxation": {"source": "a calculated one from the Alexandria database", "space_group": "C2/m", "cell": {"a": 16.398, "b": 4.518, "c": 8.962, "beta": 107.98}, "sites": [["Cs", "4i", 0.1412, 0, 0.5688], ["Cu", "4i", 0.3332, 0, 0.0166], ["Th", "2a", 0, 0, 0], ["Te", "4i", 0.1991, 0, 0.1516], ["Te", "4i", 0.4834, 0, 0.2354]]}}, "notes_on_the_results": {"notes": ["With a gap as narrow as this crystal's, r²SCAN+rVV10 can put the wrong valley lowest, as it does in Ge.", "Through its 4 Te, Cu shares edges with 2 Cu and 2 Th, and corners with 2 Cu (Cu–Te–Cu 114°) and 1 Th. Through its 6 Te, Th shares edges with 4 Cu and 2 Th, and corners with 2 Cu. That count leaves out Cs.", "No moments survive from a start with parallel spins.", "The band gap is direct, at Γ."], "on_the_method": {"known_error": "On compounds with a large volume per atom in our tests, it missed measured formation enthalpies by 0.06 eV per atom and volumes by 1.7% on average. Its competing phases and elements may have used any of our builds. Put on one zero, their energies agreed within 0.13 meV per atom in nine of ten, but about one magnetic run in fifty ended in another state."}}, "run_times": {"relaxation_and_ground_state": ["The learned potential PET-MAD, first guess at the structure, which DFT may not use (9 atoms): 9 s on 4 vCPUs (AMD EPYC).", "Our DFT code, r²SCAN+rVV10 single point, 3 runs (9 atoms): from 14 s (36 k-points) to 31 s (135 k-points) on 4 vCPUs (Intel Xeon), summing to 70 s.", "Our DFT code, r²SCAN+rVV10 single point (9 atoms, 192 k-points): 10 s on 16 vCPUs (Intel Xeon).", "Our DFT code, r²SCAN+rVV10 relaxation (9 atoms, 80 k-points, 6 steps): 13 s on 16 vCPUs (Intel Xeon).", "Our DFT code, r²SCAN+rVV10 single point with band energies (9 atoms, 80 k-points, bands at 141 k-points): 27 s on 16 vCPUs (Intel Xeon).", "Our DFT code, r²SCAN+rVV10 single point with band energies (9 atoms, 80 k-points, bands at 22 k-points): 30 s on 4 vCPUs (Intel Xeon).", "Our DFT code, r²SCAN+rVV10+SOC single point with band energies (9 atoms, 36 k-points, bands at 12 k-points): 15 s on 16 vCPUs (Intel Xeon).", "Together these used 25 vCPU-minutes."]}}